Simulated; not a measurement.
{"material": "amorphous SiO₂/largely crystalline HfO₂ with an oxide layer of 50% Ca and 50% Mg, at 10.9×10¹⁴ cations/cm²", "family": "thinner and thicker dipole layers between amorphous silica and largely crystalline hafnia", "design": {"dopant": "Ca", "codopant": "Mg", "share": 50, "cations": 12}, "added_cations_1e14_per_cm2": {"Ca": 5.44, "Mg": 5.44}, "method": "Learned potentials made this structure. NEP89 quenched the two films, and PET-MAD relaxed them, and then, with every mass set to 25 u, melted the middle of the stack at 5000 K, held it at 3200 K for 4.5 ps, cooled it to 1400 K in 9 ps and then to 100 K, and relaxed it. r²SCAN at 500 eV (PAW, Γ point, dipole correction) then relaxed it for up to 12 steps, towards 0.12 eV/Å. Atoms tagged 0 stayed where the potentials put them, and those tagged 2 moved as one body. The undoped stacks' and crystalline oxides' values were calculated beforehand in the DFT code, with the same PAW files. A threshold shift is the vacuum step of a blank, which is the same stack with a layer of HfO₂, less this stack's. The blank's layer has as many cations as this one. What HSE06 adds to the blank is taken from a blank with eight. No cell was tested for whether bonds still join the silica to the hafnia.", "check_against_measurements": "At this dose the method failed its check. With La, Al and Y, mean shifts from the blank were 0.37 V off, where predicting no shift gives 0.29, though the three came out in the measured order. From the stack with no layer, which wasn't the check's zero, they were 0.20 V off. The measured values were interpolated or scaled from other doses, and the other elements and quantities are unchecked at this one. No measured shift was compared for Ca. Measured with Mg alone, in other stacks: −0.2 V (Ritzenthaler et al., ICICDT 2015) and −0.5 V (Sato et al., VLSI Symposium 2008), both at unknown doses.", "limits": "There is no silicon channel, gate metal or fixed charge, and the layer was put at the interface by hand. The potentials have no explicit long-range electrostatics. PET-MAD's energies favour large dipoles more than r²SCAN's do, so it probably exaggerates differences between layers. The slab's free faces can set its gap. The melt's height is fixed by an assumed volume for each oxide, which the added thickness mostly repeats.", "note": "This is one small glass. Its step scatters from glass to glass by 0.6 to 1.2 V, depending on the layer, so only the mean of many is a prediction. A state's shares are as the DFT code divides it among the atoms, and another division would give other shares.", "zero_of_the_shifts": "The blank only adds HfO₂ to HfO₂, which should shift nothing, yet its vacuum step lies 0.41 ± 0.05 V from that of the stack with no layer, for an unknown cause. So the zero of these shifts is unsure by about that much, and those from the blank were mostly more negative than the measured ones.", "threshold_shift_of_all_cells_V": {"mean": -1.0, "standard_error": 0.08, "cells": 127, "mean_from_the_stack_with_no_layer": -0.579}, "r2SCAN": {"vacuum_step_hafnia_less_silica_eV": -0.462, "slab_gap_eV": 4.281, "highest_filled_state_shares": {"O": 0.96, "Si": 0.0, "Hf": 0.04, "Ca": 0.0, "Mg": 0.0}, "lowest_empty_state_shares": {"O": 0.52, "Si": 0.04, "Hf": 0.33, "Ca": 0.07, "Mg": 0.04}, "threshold_shift_V": -1.562, "largest_force_left_eV_per_angstrom": 0.101, "dopants": {"Ca": {"effective_coordination_number": 4.71, "oxygen_bond_angstrom": 2.357, "share_of_its_oxygens_on_Si": 0.63, "share_of_its_oxygens_on_Hf": 0.48}, "Mg": {"effective_coordination_number": 4.21, "oxygen_bond_angstrom": 2.013, "share_of_its_oxygens_on_Si": 0.43, "share_of_its_oxygens_on_Hf": 0.61}}, "Si_O_Si_bridges": 39, "oxygens_on_one_Si": 18, "O_O_bonds": 0}, "structure_from_the_learned_potentials": {"cell_angstrom": [10.5, 10.5, 29.0], "elements": "O Si Si Si O O O Si O O O O O O O Si O O Si Si O O Si O O Si O O Si O Si O Si O Si O O O Si O O O O O Si Si O O O Si O O O O Si O O Si O O O O O Si O Si O Si Si Si O O O O O Hf O Hf O O Hf Hf Hf Hf Hf O O O Hf O O O O Hf O Hf O O O O O O O O O O O O O Hf O Hf Hf O Hf Hf O O O O Hf Hf O O O Hf O O Hf O Hf Hf Hf O O O Hf O O O O Hf O O O O Ca O O Ca Mg Ca Mg Ca O O Mg Mg O Ca O O Ca O O O Mg Mg", "tags": "111010100110101011000100100011101000011111101111011010101000010100111010111121111111212121222221221212221222122122211111211122211122221122122121111111111111111111111111", "positions_angstrom": [[1.577, 6.702, 16.268], [6.225, 10.068, 9.942], [4.294, 8.224, 11.532], [6.634, 8.382, 7.317], [8.352, 3.772, 15.342], [3.826, 2.789, 8.631], [4.937, 9.358, 10.625], [9.465, 2.589, 8.084], [0.504, 2.255, 7.62], [8.543, 9.14, 13.342], [9.628, 8.009, 10.834], [0.215, 10.23, 7.578], [5.215, 3.229, 10.886], [9.564, 5.928, 5.897], [7.386, 10.287, 11.016], [0.152, 10.073, 5.942], [0.872, 6.068, 10.159], [4.836, 4.572, 13.216], [8.408, 1.641, 5.648], [4.251, 2.934, 7.092], [5.741, 6.997, 7.318], [3.493, 1.426, 11.146], [5.97, 5.375, 7.239], [7.142, 5.053, 6.176], [7.937, 3.69, 10.832], [5.689, 0.572, 5.91], [8.088, 7.968, 6.773], [10.138, 7.206, 8.207], [9.092, 3.528, 12.024], [7.422, 6.145, 14.363], [4.806, 4.643, 11.61], [8.391, 1.663, 7.282], [2.245, 6.241, 11.02], [6.766, 9.087, 8.759], [2.854, 0.858, 5.955], [1.548, 0.157, 5.283], [4.211, 0.313, 5.24], [1.301, 1.088, 9.777], [9.954, 6.86, 9.785], [9.104, 4.924, 12.876], [3.277, 4.963, 11.084], [3.454, 7.129, 14.442], [1.761, 6.683, 12.512], [4.683, 4.481, 6.792], [0.805, 5.256, 15.879], [4.389, 2.064, 10.01], [6.135, 5.542, 11.077], [9.394, 1.971, 9.588], [3.076, 2.492, 6.03], [8.642, 5.062, 14.481], [5.357, 7.478, 12.458], [6.43, 4.784, 8.675], [8.517, 5.99, 9.941], [9.149, 4.119, 7.688], [7.272, 4.952, 10.044], [2.651, 0.53, 7.565], [5.641, 1.057, 9.592], [9.586, 7.378, 6.674], [9.504, 0.503, 5.249], [8.792, 3.213, 5.249], [6.974, 1.133, 5.059], [0.097, 3.166, 11.438], [6.045, 9.573, 6.404], [0.096, 1.686, 10.691], [5.433, 1.809, 6.946], [8.686, 4.574, 6.194], [8.608, 2.312, 12.92], [7.943, 9.384, 14.808], [2.334, 7.829, 13.498], [1.196, 0.878, 8.199], [5.143, 0.932, 13.707], [10.424, 8.464, 5.777], [5.088, 8.099, 20.321], [1.559, 4.985, 19.714], [1.129, 2.407, 20.264], [0.317, 8.554, 16.175], [10.113, 1.367, 22.126], [2.403, 0.348, 16.215], [4.036, 9.54, 15.894], [6.202, 0.548, 17.695], [6.227, 9.808, 19.39], [1.394, 3.256, 18.483], [6.675, 3.722, 19.723], [6.578, 6.827, 19.81], [6.613, 5.146, 23.514], [8.833, 8.585, 15.903], [4.864, 9.098, 23.879], [3.42, 3.722, 18.331], [4.864, 7.73, 22.408], [8.255, 2.542, 20.251], [3.109, 3.895, 21.929], [6.613, 6.614, 22.12], [10.116, 3.895, 21.932], [10.112, 5.144, 23.517], [3.111, 1.366, 22.123], [9.928, 8.773, 19.752], [4.86, 3.849, 23.879], [1.366, 9.094, 23.88], [3.381, 6.61, 18.204], [10.112, 6.614, 22.124], [6.427, 8.84, 15.059], [1.365, 3.848, 23.891], [1.362, 1.037, 23.941], [8.363, 1.041, 23.94], [5.156, 6.284, 16.26], [8.359, 6.292, 23.938], [6.62, 3.893, 21.931], [4.864, 1.039, 23.933], [2.24, 1.122, 14.305], [4.863, 2.48, 22.408], [6.62, 9.143, 21.925], [1.423, 6.545, 18.577], [1.362, 7.729, 22.406], [1.362, 6.291, 23.938], [8.364, 7.731, 22.406], [9.903, 1.353, 19.78], [6.048, 3.236, 17.87], [10.067, 2.262, 18.06], [5.233, 5.271, 19.871], [1.34, 7.84, 20.183], [10.113, 10.391, 23.512], [3.571, 7.601, 16.419], [0.382, 0.04, 16.0], [7.76, 0.491, 15.201], [3.115, 6.615, 22.124], [6.615, 10.395, 23.51], [10.115, 9.144, 21.925], [6.61, 8.21, 18.301], [4.463, 1.846, 18.3], [8.364, 7.601, 20.364], [1.362, 2.482, 22.415], [8.365, 2.484, 22.413], [3.112, 10.391, 23.51], [8.368, 3.849, 23.89], [8.478, 10.272, 19.547], [0.515, 4.853, 17.443], [3.112, 5.144, 23.515], [6.616, 1.366, 22.121], [10.216, 7.717, 18.044], [4.865, 6.291, 23.941], [8.366, 9.098, 23.882], [5.626, 0.237, 15.513], [3.112, 9.143, 21.924], [2.077, 8.962, 17.262], [2.358, 1.484, 17.852], [5.058, 2.534, 20.22], [7.705, 7.179, 12.267], [0.706, 10.313, 19.634], [3.17, 8.959, 12.572], [10.346, 1.151, 14.026], [3.415, 4.74, 20.222], [3.471, 3.076, 14.473], [3.39, 0.455, 12.794], [8.056, 2.238, 16.864], [9.926, 5.861, 15.202], [1.214, 8.583, 14.336], [4.805, 5.047, 17.786], [5.339, 6.336, 14.17], [1.639, 4.15, 15.132], [7.442, 6.888, 16.641], [4.314, 0.015, 19.321], [3.287, 7.402, 10.531], [6.635, 1.66, 12.161], [4.254, 1.668, 16.191], [7.447, 5.392, 18.688], [10.402, 0.567, 11.809], [9.138, 9.683, 11.569], [2.64, 9.614, 19.961]]}, "structure_after_r2SCAN": {"cell_angstrom": [10.5, 10.5, 29.0], "elements": "O Si Si Si O O O Si O O O O O O O Si O O Si Si O O Si O O Si O O Si O Si O Si O Si O O O Si O O O O O Si Si O O O Si O O O O Si O O Si O O O O O Si O Si O Si Si Si O O O O O Hf O Hf O O Hf Hf Hf Hf Hf O O O Hf O O O O Hf O Hf O O O O O O O O O O O O O Hf O Hf Hf O Hf Hf O O O O Hf Hf O O O Hf O O Hf O Hf Hf Hf O O O Hf O O O O Hf O O O O Ca O O Ca Mg Ca Mg Ca O O Mg Mg O Ca O O Ca O O O Mg Mg", "tags": "111010100110101011000100100011101000011111101111011010101000010100111010111121111111212121222221221212221222122122211111211122211122221122122121111111111111111111111111", "positions_angstrom": [[1.37, 6.959, 16.168], [6.189, 10.11, 9.906], [4.143, 8.356, 11.444], [6.634, 8.382, 7.317], [8.178, 4.02, 15.288], [3.826, 2.789, 8.631], [4.85, 9.426, 10.504], [9.465, 2.589, 8.084], [0.504, 2.255, 7.62], [8.358, 9.31, 13.292], [9.574, 8.085, 10.797], [0.215, 10.23, 7.578], [5.156, 3.301, 10.923], [9.564, 5.928, 5.897], [7.322, 10.289, 11.009], [0.152, 10.073, 5.942], [0.792, 6.082, 10.169], [4.73, 4.738, 13.208], [8.408, 1.641, 5.648], [4.251, 2.934, 7.092], [5.741, 6.997, 7.318], [3.444, 1.465, 11.105], [5.97, 5.375, 7.239], [7.142, 5.053, 6.176], [7.897, 3.733, 10.779], [5.689, 0.572, 5.91], [8.088, 7.968, 6.773], [10.138, 7.206, 8.207], [9.009, 3.62, 11.998], [7.257, 6.358, 14.268], [4.748, 4.741, 11.606], [8.391, 1.663, 7.282], [2.169, 6.326, 10.994], [6.766, 9.087, 8.759], [2.854, 0.858, 5.955], [1.548, 0.157, 5.283], [4.211, 0.313, 5.24], [1.257, 1.112, 9.778], [9.902, 6.903, 9.787], [8.949, 5.041, 12.8], [3.232, 5.077, 11.05], [3.29, 7.37, 14.405], [1.679, 6.812, 12.469], [4.683, 4.481, 6.792], [0.623, 5.507, 15.773], [4.385, 2.116, 10.024], [6.092, 5.613, 11.065], [9.366, 1.998, 9.587], [3.076, 2.492, 6.03], [8.476, 5.28, 14.392], [5.189, 7.595, 12.374], [6.43, 4.784, 8.675], [8.458, 6.062, 9.912], [9.149, 4.119, 7.688], [7.234, 5.01, 10.047], [2.651, 0.53, 7.565], [5.654, 1.132, 9.602], [9.586, 7.378, 6.674], [9.504, 0.503, 5.249], [8.792, 3.213, 5.249], [6.974, 1.133, 5.059], [0.031, 3.231, 11.443], [6.045, 9.573, 6.404], [0.063, 1.748, 10.69], [5.433, 1.809, 6.946], [8.686, 4.574, 6.194], [8.514, 2.421, 12.908], [7.704, 9.578, 14.73], [2.178, 8.017, 13.427], [1.196, 0.878, 8.199], [4.943, 1.15, 13.706], [10.424, 8.464, 5.777], [4.741, 8.448, 20.215], [1.219, 5.286, 19.61], [0.788, 2.735, 20.171], [0.079, 8.77, 16.052], [9.744, 1.76, 22.024], [2.174, 0.573, 16.186], [3.808, 9.768, 15.861], [5.95, 0.851, 17.612], [5.938, 10.113, 19.309], [1.067, 3.546, 18.387], [6.361, 4.062, 19.633], [6.212, 7.153, 19.722], [6.244, 5.539, 23.413], [8.592, 8.792, 15.834], [4.495, 9.491, 23.777], [3.097, 4.009, 18.244], [4.495, 8.123, 22.307], [7.917, 2.879, 20.16], [2.739, 4.288, 21.827], [6.243, 7.007, 22.018], [9.747, 4.288, 21.83], [9.743, 5.537, 23.416], [2.741, 1.759, 22.022], [9.603, 9.089, 19.63], [4.49, 4.242, 23.778], [0.996, 9.488, 23.779], [3.088, 6.855, 18.146], [9.742, 7.007, 22.023], [6.184, 9.036, 14.96], [0.995, 4.241, 23.79], [0.992, 1.43, 23.84], [7.993, 1.434, 23.838], [4.944, 6.515, 16.211], [7.99, 6.686, 23.836], [6.25, 4.286, 21.83], [4.494, 1.432, 23.832], [2.047, 1.316, 14.253], [4.494, 2.873, 22.306], [6.251, 9.536, 21.824], [1.12, 6.846, 18.488], [0.993, 8.122, 22.304], [0.992, 6.684, 23.837], [7.994, 8.124, 22.305], [9.564, 1.677, 19.718], [5.748, 3.543, 17.781], [9.754, 2.554, 17.981], [4.9, 5.592, 19.768], [0.994, 8.16, 20.085], [9.743, 10.784, 23.41], [3.363, 7.836, 16.381], [0.158, 0.242, 15.919], [7.516, 0.682, 15.117], [2.745, 7.008, 22.022], [6.246, 10.788, 23.409], [9.746, 9.537, 21.823], [6.244, 8.512, 18.182], [4.163, 2.164, 18.234], [7.978, 8.005, 20.254], [0.993, 2.875, 22.313], [7.995, 2.877, 22.311], [2.742, 10.784, 23.409], [7.998, 4.242, 23.788], [8.148, 10.604, 19.425], [0.236, 5.14, 17.317], [2.742, 5.536, 23.414], [6.247, 1.758, 22.019], [9.922, 8.003, 17.936], [4.495, 6.684, 23.84], [7.997, 9.491, 23.78], [5.404, 0.441, 15.52], [2.743, 9.536, 21.822], [1.824, 9.191, 17.197], [2.052, 1.77, 17.766], [4.724, 2.889, 20.127], [7.519, 7.365, 12.186], [0.363, 10.631, 19.524], [3.032, 9.115, 12.474], [10.225, 1.323, 13.984], [3.081, 5.066, 20.1], [3.317, 3.265, 14.422], [3.233, 0.607, 12.8], [7.77, 2.497, 16.8], [9.778, 6.103, 15.032], [1.019, 8.786, 14.204], [4.501, 5.299, 17.699], [5.167, 6.548, 14.138], [1.507, 4.393, 15.091], [7.206, 7.121, 16.616], [4.017, 0.346, 19.22], [3.146, 7.517, 10.452], [6.561, 1.655, 12.219], [4.0, 1.884, 16.137], [7.141, 5.724, 18.629], [10.359, 0.645, 11.816], [9.106, 9.759, 11.549], [2.311, 9.954, 19.847]]}, "run_times": ["melt and quench of 2 cells with the learned potential PET-MAD, 64 runs (168 atoms): 3,122 to 6,261 s each on 4 vCPUs (AMD EPYC, Intel Xeon).", "r²SCAN relaxation, 127 runs (168 atoms): 114 to 1,164 s each on 16 vCPUs (AMD EPYC, Intel Xeon).", "HSE06 single point, 4 runs (168 atoms): 612 to 856 s each on 16 vCPUs (AMD EPYC, Intel Xeon)."]}